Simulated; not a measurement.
{"formula": "Pd2Al3", "space_group": "P-3m1", "property": "shifts of the vibrations at Γ with pressure", "method": {"name": "harmonic modes at Γ, from force constants by perturbation theory in r²SCAN, in cells with 2% less and more volume, with the shape and atoms relaxed", "program": "The DFT code, with our own scripts for the modes and their slopes", "known_error": "In our only test on a metal, Sb, the slope was nearly twice the measured one, while in 14 insulators without moments, half of 62 measured slopes, all under 10 cm⁻¹ per GPa, were met within 0.4."}, "notes": ["A Grüneisen parameter is −d ln ν/d ln V, and a slope is that times the frequency over the bulk modulus, both at zero pressure and 0 K.", "In our tests, two codes' Grüneisen parameters differed by up to 0.15 for lines above 170 cm⁻¹, and mostly by up to 0.4 for those from 90 to 150, and none under 90 was compared. For a line near 90 cm⁻¹ that pressure softens fast, they were −5.9 and −4.4.", "The k-points can move a metal's low modes far: in our tests a denser mesh raised one by half in one metal, and made a large imaginary one real in another."], "caution": "Some of these results are doubtful; see the notes after them.", "values": {"highest_mode_slope_cm-1_per_GPa": 4.4, "highest_mode_gruneisen_parameter": 1.81, "least_gruneisen_parameter_of_modes_from_50_cm-1": 1.35, "modes": [{"frequency_cm-1": 146, "symmetry": "Eg", "allowed_in": "Raman", "gruneisen_parameter": 2.0, "slope_cm-1_per_GPa": 2.1, "kinetic_energy_and_motion": "Pd 94%"}, {"frequency_cm-1": 171, "symmetry": "A1g", "allowed_in": "Raman", "gruneisen_parameter": 1.72, "slope_cm-1_per_GPa": 2.1, "kinetic_energy_and_motion": "Pd 96%"}, {"frequency_cm-1": 172, "symmetry": "A2u", "allowed_in": "infrared", "gruneisen_parameter": 1.35, "slope_cm-1_per_GPa": 1.6, "kinetic_energy_and_motion": "Al 88%"}, {"frequency_cm-1": 200, "symmetry": "Eu", "allowed_in": "infrared", "gruneisen_parameter": 2.17, "slope_cm-1_per_GPa": 3.1, "kinetic_energy_and_motion": "Al 79%, Pd 21%"}, {"frequency_cm-1": 256, "symmetry": "Eg", "allowed_in": "Raman", "gruneisen_parameter": 2.12, "slope_cm-1_per_GPa": 3.8, "kinetic_energy_and_motion": "Al 94%"}, {"frequency_cm-1": 311, "symmetry": "A2u", "allowed_in": "infrared", "gruneisen_parameter": 1.97, "slope_cm-1_per_GPa": 4.3, "kinetic_energy_and_motion": "Al 84%, Pd 16%"}, {"frequency_cm-1": 318, "symmetry": "Eu", "allowed_in": "infrared", "gruneisen_parameter": 2.08, "slope_cm-1_per_GPa": 4.7, "kinetic_energy_and_motion": "Al 93%"}, {"frequency_cm-1": 342, "symmetry": "A1g", "allowed_in": "Raman", "gruneisen_parameter": 1.81, "slope_cm-1_per_GPa": 4.4, "kinetic_energy_and_motion": "Al 96%"}], "bulk_modulus_GPa": 141, "percent_change_of_axes_for_1_percent_of_volume": {"a": 0.36, "c": 0.28}}, "structure": {"cell": {"a": 4.223, "c": 5.149}, "sites": [["Pd", "2d", "1/3", "2/3", 0.1568], ["Al", "1a", 0, 0, 0], ["Al", "2d", "1/3", "2/3", 0.6459]], "relaxed_in": "r²SCAN", "starting_structure": "a calculated one from the Materials Project"}, "ground_state": {"method": "r²SCAN", "program": "dft", "energy_above_hull_meV_per_atom": 0, "magnetic_order": "none"}, "notes_on_the_results": {"notes": ["If it's really a metal, free electrons largely hide the infrared lines.", "A separate calculation of its harmonic spectrum, by frozen waves, found no imaginary mode at its own wavevectors."]}, "run_times": {"this_property": ["r²SCAN relaxation in a fixed cell, 7 runs (5 atoms, 1,152 k-points): from 5 s (1 step) to 18 s (3 steps) on 16 vCPUs, summing to 69 s.", "r²SCAN DFPT Γ-point phonons with their ground state, 3 runs (5 atoms, 1,152 k-points): 42 s to 1.7 min each on 16 vCPUs (AMD EPYC), summing to 3.1 min.", "Together these used 68 vCPU-minutes."]}}